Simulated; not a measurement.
{"formula": "Cu3AlSe4", "space_group": "I-42m", "property": "relaxed structure and formation energy", "method": {"name": "r²SCAN", "program": "dft", "known_error": "On compounds other than oxides and halides in our tests, it missed measured formation enthalpies by 0.06 eV per atom and volumes by 1.6% on average. Its competing phases and elements may have used any of our builds. Put on one zero, their energies agreed within 0.13 meV per atom in nine of ten, but about one magnetic run in fifty ended in another state."}, "notes": ["A learned potential took the relaxation's first steps, and DFT finished it. No distortion of lower symmetry was looked for, except any that an order of spins or orbitals brings, so the crystal may be unstable against one.", "The hull is built from a list of measured and predicted phases of these elements, in the same method. Most of those were relaxed by a learned potential and then loosely by DFT, which in a few left the potential's cell as it was.", "In our tests the cohesive energies of 22 transition metals missed by 0.4 eV per atom on average, and a compound carries its elements' errors in proportion.", "The states at the Fermi level are averaged over about 0.1 eV.", "A label such as Cu1 counts that element's sites, in the structure's order.", "The formation energy is relative to fcc Cu, fcc Al and trigonal Se.", "Our list of phases has no other structure of this formula, so none was compared."], "values": {"formation_energy_eV_per_atom": -0.478, "energy_above_hull_meV_per_atom": 3, "cohesive_energy_eV_per_atom": 3.65, "band_gap_eV": 0.0, "states_at_fermi_level_per_eV_per_atom": 0.76, "unenhanced_sommerfeld_coefficient_mJ_per_K2_per_mol_of_atoms": 1.79, "density_g_per_cm3": 5.28, "volume_Å3_per_atom": 20.96, "magnetic_order": "none", "dimensions_of_bonding": 3, "is_polar": false, "nearest_neighbours_Å": {"Cu–Se": 2.38, "Al–Se": 2.4}, "neighbours": {"Cu1": "4 Se at 2.38 Å [CuSe₄ tetrahedron]", "Cu2": "4 Se at 2.38 Å [CuSe₄ tetrahedron]", "Al": "4 Se at 2.40 Å [AlSe₄ tetrahedron]", "Se": "3 Cu at 2.38 Å and 1 Al at 2.40 Å"}, "shortest_distances_of_other_pairs_Å": {"Cu–Cu": 3.88, "Cu–Al": 3.88}, "lowest_mixture_of_other_formulas": [{"formula": "Cu2AlSe3", "space_group": "Cc", "share_of_atoms": 0.75, "formation_energy_eV_per_atom": -0.573, "structure_is_from": "OQMD"}, {"formula": "CuSe", "space_group": "P-3m1", "share_of_atoms": 0.25, "formation_energy_eV_per_atom": -0.203, "structure_is_from": "our own calculations"}], "energy_above_that_mixture_meV_per_atom": 3}, "structure": {"cell": {"a": 5.489, "c": 11.127}, "sites": [["Cu", "2a", 0, 0, 0], ["Cu", "4d", 0, 0.5, 0.25], ["Al", "2b", 0, 0, 0.5], ["Se", "8i", 0.2482, 0.2482, 0.1256]], "relaxed_in": "r²SCAN", "before_relaxation": {"source": "a calculated one from the Alexandria database", "space_group": "I-42m", "cell": {"a": 5.544, "c": 11.236}, "sites": [["Cu", "2a", 0, 0, 0], ["Cu", "4d", 0, 0.5, 0.25], ["Al", "2b", 0, 0, 0.5], ["Se", "8i", 0.2482, 0.2482, 0.1257]]}}, "notes_on_the_results": {"notes": ["Through its 4 Se, each Cu shares corners with 8 Cu (Cu–Se–Cu 109 to 110°) and 4 Al. Through its 4 Se, Al shares corners with 12 Cu.", "The relaxed crystal is itself among the listed phases, one from Alexandria.", "No lower state came from starting with parallel or opposed spins."]}, "run_times": {"relaxation_and_ground_state": ["The learned potential PET-MAD, first guess at the structure, which DFT may not use (8 atoms): 11 s on 4 vCPUs (Intel Xeon).", "r²SCAN single point, 7 runs (8 atoms): from 6 s (200 k-points, light settings) to 35 s (200 k-points, spin-polarised, light settings) on 4 vCPUs, summing to 2.0 min.", "r²SCAN single point, 3 runs: from 3 s (8 atoms, 200 k-points, spin-polarised, light settings) to 3 s (16 atoms, 100 k-points, spin-polarised, light settings) on one H100 GPU, summing to 9 s.", "r²SCAN single point, 2 runs (16 atoms, spin-polarised, light settings): 8 s (100 k-points) and 35 s (128 k-points) on 16 vCPUs.", "r²SCAN relaxation (8 atoms, 245 k-points, 4 steps): 7 s on 16 vCPUs (AMD EPYC).", "r²SCAN single point with band energies (8 atoms, 245 k-points, bands at 114 k-points): 18 s on 4 vCPUs (AMD EPYC 9R45).", "Together these used 23 vCPU-minutes and 9 s of an H100."]}}